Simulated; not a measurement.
{"formula": "Cu2ZnSiS4", "space_group": "Pc", "property": "phonon spectrum", "method": {"name": "harmonic phonons by finite displacements in r²SCAN", "program": "The DFT code for the forces and phonopy 4.13 for the interpolation, with our own scripts for the force constants and sums", "known_error": "In our tests of r²SCAN on insulators without moments, the highest optical frequency at Γ, without any longitudinal shift, was typically 1.3% from the measured one (91 crystals) and the entropy at 298 K 1.2% (62), with nine in ten within about 6 and 4%, but one soft polar mode was 30% too low."}, "notes": ["The force constants are from frozen waves at 8 distinct wavevectors, on a superlattice that is at least 12 Å across.", "The LO–TO splitting is from Born charges and ε∞ found by perturbation theory with r²SCAN.", "The optical frequencies at Γ are without the shift of the longitudinal modes.", "The sums over the modes are given whether or not the crystal survives to each temperature, and leave out anharmonicity and thermal expansion.", "An instability between the calculated wavevectors could be missed, as could a weak one to a uniform strain.", "The Debye temperature is that of a Debye spectrum with the same mean frequency, and can lie far from the usual one, which rests on the sound waves.", "The dispersion's lines are in the reciprocal axes of the conventional cell, and run from Γ up to the wave that doubles the primitive cell. A point with * is interpolated, which is least sure for the lowest branches, and can make a real mode imaginary. At ζ = 0 the longitudinal modes have their shift for that direction.", "Wavevectors q are in the reciprocal axes of the conventional cell.", "The remaining notes are on the crystal's structure and ground state.", "r²SCAN puts Cu's and Ag's filled d levels too high, so such a compound's gap is typically 0.6 to 1.1 eV too narrow, and can close."], "structure": {"cell": {"a": 6.112, "b": 6.368, "c": 9.575, "beta": 129.64}, "sites": [["Cu", "2a", 0, 0.1542, 0], ["Cu", "2a", 0.2458, 0.329, 0.7508], ["Zn", "2a", 0.747, 0.3254, 0.2467], ["Si", "2a", 0.5033, 0.1732, 0.499], ["S", "2a", 0.1566, 0.175, 0.5034], ["S", "2a", 0.3762, 0.3297, 0.2586], ["S", "2a", 0.6209, 0.1424, 0.9947], ["S", "2a", 0.8625, 0.3263, 0.7397]], "relaxed_in": "r²SCAN", "starting_structure": "a calculated one from the Materials Project"}, "values": {"has_imaginary_modes": false, "highest_frequency_cm-1": 531, "optical_frequencies_at_gamma_cm-1": [70, 73, 74, 80, 89, 91, 94, 99, 109, 114, 116, 119, 127, 128, 143, 176, 176, 196, 201, 212, 222, 251, 256, 261, 270, 283, 285, 288, 290, 291, 295, 314, 318, 324, 327, 336, 342, 385, 385, 486, 491, 495, 499, 504, 511], "highest_longitudinal_frequency_at_gamma_cm-1": 530, "frequencies_at_zone_boundary_cm-1": {"q = (0, 1/2, 0)": [56, 62, 62, 70, 75, 76, 80, 82, 88, 89, 100, 107, 116, 119, 123, 127, 128, 136, 179, 188, 200, 200, 210, 216, 254, 255, 259, 264, 280, 284, 287, 289, 291, 303, 312, 319, 322, 329, 333, 344, 383, 384, 490, 495, 498, 499, 506, 531], "q = (0, 0, 1/2)": [60, 60, 62, 62, 81, 81, 91, 91, 97, 97, 103, 103, 116, 116, 120, 120, 133, 133, 184, 184, 201, 201, 212, 212, 251, 251, 272, 272, 277, 277, 286, 286, 299, 299, 319, 319, 325, 325, 339, 339, 382, 382, 485, 485, 501, 501, 519, 519], "q = (1/2, 0, 1/2)": [61, 61, 62, 62, 77, 77, 83, 83, 89, 89, 102, 102, 115, 115, 116, 116, 144, 144, 183, 183, 206, 206, 212, 212, 259, 259, 269, 269, 273, 273, 294, 294, 297, 297, 314, 314, 323, 323, 335, 335, 388, 388, 495, 495, 500, 500, 518, 518], "q = (0, 1/2, 1/2)": [71, 71, 77, 77, 78, 78, 82, 82, 91, 91, 105, 105, 119, 119, 128, 128, 133, 133, 190, 190, 199, 199, 213, 213, 251, 251, 268, 268, 277, 277, 287, 287, 299, 299, 320, 320, 325, 325, 334, 334, 379, 379, 490, 490, 496, 496, 522, 522], "q = (1/2, 1/2, 1/2)": [74, 74, 75, 75, 82, 82, 85, 85, 88, 88, 104, 104, 108, 108, 113, 113, 151, 151, 190, 190, 206, 206, 212, 212, 259, 259, 264, 264, 274, 274, 290, 290, 299, 299, 311, 311, 322, 322, 335, 335, 386, 386, 499, 499, 505, 505, 514, 514], "q = (1/2, 1/2, 0)": [74, 77, 80, 83, 84, 85, 88, 89, 90, 91, 107, 109, 110, 111, 114, 114, 150, 151, 197, 198, 205, 206, 214, 214, 256, 261, 266, 266, 279, 280, 290, 291, 298, 303, 310, 314, 317, 322, 323, 335, 381, 382, 495, 499, 506, 507, 510, 514], "q = (1/2, 0, 0)": [74, 75, 79, 80, 81, 81, 86, 86, 86, 88, 105, 107, 113, 114, 118, 120, 144, 144, 191, 191, 209, 209, 211, 211, 253, 255, 266, 269, 276, 284, 291, 291, 295, 302, 315, 317, 320, 323, 329, 335, 383, 384, 488, 490, 502, 505, 515, 519]}, "dispersion_cm-1": {"(ζ, 0, 0)": {"ζ = 0": [0, 0, 0, 70, 73, 74, 80, 89, 91, 94, 99, 109, 114, 116, 119, 127, 128, 143, 177, 178, 196, 203, 213, 222, 251, 256, 261, 271, 283, 286, 288, 290, 291, 297, 314, 318, 326, 327, 340, 342, 385, 385, 490, 492, 499, 504, 511, 519], "ζ = 1/4*": [48, 58, 74, 76, 81, 82, 84, 87, 87, 92, 97, 106, 114, 114, 117, 120, 127, 145, 184, 185, 202, 205, 212, 217, 252, 257, 266, 268, 279, 280, 289, 292, 293, 302, 313, 317, 324, 325, 334, 339, 383, 386, 490, 491, 499, 507, 514, 517], "ζ = 1/2": [74, 75, 79, 80, 81, 81, 86, 86, 86, 88, 105, 107, 113, 114, 118, 120, 144, 144, 191, 191, 209, 209, 211, 211, 253, 255, 266, 269, 276, 284, 291, 291, 295, 302, 315, 317, 320, 323, 329, 335, 383, 384, 488, 490, 502, 505, 515, 519]}, "(0, ζ, 0)": {"ζ = 0": [0, 0, 0, 70, 73, 74, 80, 89, 91, 94, 99, 109, 115, 116, 119, 127, 128, 143, 177, 177, 201, 204, 212, 222, 251, 256, 261, 270, 284, 285, 290, 291, 293, 295, 314, 318, 324, 328, 336, 345, 385, 385, 486, 491, 495, 501, 508, 530], "ζ = 1/4*": [35, 36, 69, 70, 75, 79, 82, 85, 87, 92, 93, 108, 111, 112, 122, 125, 127, 143, 177, 183, 201, 203, 209, 220, 251, 257, 259, 267, 280, 286, 288, 290, 292, 298, 314, 319, 323, 328, 334, 345, 383, 385, 488, 493, 496, 503, 505, 531], "ζ = 1/2": [56, 62, 62, 70, 75, 76, 80, 82, 88, 89, 100, 107, 116, 119, 123, 127, 128, 136, 179, 188, 200, 200, 210, 216, 254, 255, 259, 264, 280, 284, 287, 289, 291, 303, 312, 319, 322, 329, 333, 344, 383, 384, 490, 495, 498, 499, 506, 531]}, "(0, 0, ζ)": {"ζ = 0": [0, 0, 0, 70, 73, 74, 80, 89, 91, 94, 99, 109, 114, 116, 119, 127, 128, 143, 177, 182, 196, 201, 212, 222, 251, 256, 261, 270, 283, 285, 288, 290, 292, 295, 314, 323, 324, 327, 337, 342, 385, 385, 489, 495, 499, 504, 511, 519], "ζ = 1/4*": [32, 33, 60, 77, 77, 79, 79, 88, 90, 92, 99, 111, 114, 117, 118, 125, 129, 140, 180, 183, 197, 202, 211, 218, 250, 254, 266, 271, 279, 282, 287, 289, 293, 299, 315, 322, 324, 326, 337, 341, 383, 383, 486, 491, 496, 507, 513, 520], "ζ = 1/2": [60, 60, 62, 62, 81, 81, 91, 91, 97, 97, 103, 103, 116, 116, 120, 120, 133, 133, 184, 184, 201, 201, 212, 212, 251, 251, 272, 272, 277, 277, 286, 286, 299, 299, 319, 319, 325, 325, 339, 339, 382, 382, 485, 485, 501, 501, 519, 519]}}, "density_of_states": {"bin_width_cm-1": 40, "percent_of_modes": [0, 10, 21, 6, 5, 8, 11, 14, 8, 4, 0, 0, 11, 1]}, "mean_frequency_cm-1": 239, "mean_frequency_by_element_cm-1": {"Cu": 118, "Zn": 147, "Si": 381, "S": 286}, "debye_temperature_of_the_mean_frequency_K": 458, "widest_gap_cm-1": 96, "branch_groups": [{"branches": 18, "range_cm-1": [0, 151], "kinetic_energy_percent": {"Cu": 56, "Zn": 25, "S": 16}}, {"branches": 6, "range_cm-1": [176, 222], "kinetic_energy_percent": {"S": 49, "Si": 24, "Cu": 17}}, {"branches": 16, "range_cm-1": [250, 345], "kinetic_energy_percent": {"S": 86}}, {"branches": 2, "range_cm-1": [379, 388], "kinetic_energy_percent": {"S": 99}}, {"branches": 6, "range_cm-1": [484, 531], "kinetic_energy_percent": {"Si": 61, "S": 39}}], "zero_point_energy_meV_per_atom": 44.4, "vibrational_free_energy_meV_per_atom": {"50 K": 44, "100 K": 41, "200 K": 26, "298 K": 2, "600 K": -114, "1000 K": -324}, "vibrational_entropy_J_per_K_mol_atoms": {"50 K": 2.8, "100 K": 8.8, "200 K": 19.7, "298 K": 27.9, "600 K": 44.1, "1000 K": 56.6}, "isochoric_heat_capacity_J_per_K_mol_atoms": {"50 K": 5.7, "100 K": 12.1, "200 K": 19.1, "298 K": 21.8, "600 K": 24.1, "1000 K": 24.6}, "isochoric_specific_heat_at_298_K_J_per_g_K": 0.501, "mean_on_site_force_constant_N_per_m": {"Cu": 65, "Zn": 109, "Si": 282, "S": 176}, "rms_displacement_along_one_axis_at_298_K_Å": {"Cu": 0.116, "Zn": 0.102, "Si": 0.081, "S": 0.087}, "rms_displacement_along_one_axis_at_0_K_Å": {"Cu": 0.052, "Zn": 0.047, "Si": 0.047, "S": 0.049}, "rms_displacement_by_axis_at_298_K_Å": {"Cu": {"a": 0.11, "b": 0.118, "c": 0.116}, "Zn": {"a": 0.1, "b": 0.103, "c": 0.103}, "Si": {"a": 0.079, "b": 0.081, "c": 0.08}, "S": {"a": 0.085, "b": 0.089, "c": 0.086}}}, "ground_state": {"method": "r²SCAN", "program": "dft", "energy_above_hull_meV_per_atom": 0, "magnetic_order": "none"}, "notes_on_the_results": {"notes": ["The zone's boundary is listed only where a wave doubles the cell. The softest mode there has 50% of its kinetic energy on Cu, 29% on S and 15% on Zn. Cu moves furthest."]}, "run_times": {"this_property": ["r²SCAN single point (16 atoms, 96 k-points): 39 s on 4 vCPUs (AMD EPYC).", "r²SCAN single point, 216 runs: from 11 s (16 atoms, 96 k-points) to 62 s (32 atoms, 48 k-points) on 16 vCPUs (AMD EPYC), summing to 1.8 h.", "r²SCAN DFPT permittivity and Born charges with their ground state (16 atoms, 54 k-points, further k-points of its own for the field's response): 32 s on 16 vCPUs (AMD EPYC).", "phonopy, phonon spectrum and thermal properties from given force constants (16 atoms): 4 s on 4 vCPUs (AMD EPYC).", "phonopy, phonon density of states from given force constants (16 atoms): 3 s on 4 vCPUs (AMD EPYC).", "phonopy, phonon dispersion from given force constants (16 atoms): 2 s on 4 vCPUs (AMD EPYC).", "Together these used 28 vCPU-hours."]}}